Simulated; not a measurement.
{"formula": "Tl2AgSbBr6", "space_group": "P2_1/c", "property": "orbital make-up of the electronic states", "method": {"name": "r²SCAN+rVV10, with Löwdin's projections of the states", "program": "our DFT code", "known_error": "In our tests on 61 crystals, our DFT code and VASP agreed within 0.05 eV on a centre and 1 point on a share nine times in ten, but another choice of orbitals often changes a share by 10 to 60% of itself, and typically moves a centre by 0.1 eV, or by 0.3 for an early metal's d and 0.7 for a metal's p."}, "notes": ["Our DFT code projects the states on free atoms' orbitals, made orthogonal by Löwdin's method, and our own script averages over energy, so counts and shares are approximate.", "A shell's centre is the mean energy of the middle 80% of its filled states, over all its element's atoms, and its marks are the means around their 10% and 90% points. Its count includes its share of the bonds, so a formally empty shell has one too.", "Energies are from the valence-band top, and states are counted down to −12 eV, or −17 for Tl 6s, Tl 6p, Sb 5s, Sb 5p and Br 4p. A shell may have gaps between its marks, so its centre is a mean and needn't be a level. Weight in a distant band can pull a mark far out, and the centre too.", "The shares of the highest filled and the lowest empty state are means over any states that are degenerate with them. Those within 0.3 eV can differ, since a flatter band nearby can outweigh that state.", "The rest of the states lies in shells that aren't named, such as most elements' outer s, or in no orbital, as between the atoms. Most metals' empty p shells aren't projected on, so their neighbours' counts and shares take in part of that weight.", "These states are calculated without spin–orbit coupling, which would split Br 4p, Sb 5p and Tl 6p.", "The remaining notes are on the crystal's structure and ground state.", "r²SCAN+rVV10 puts Cu's and Ag's filled d levels too high, so such a compound's gap is typically 1 to 2 eV too narrow, and can close."], "values": {"filled_shells": {"Tl 6s": {"electrons_per_atom": 2.0, "centre_eV": -4.16, "lower_mark_eV": -5.4, "upper_mark_eV": -1.2}, "Tl 6p": {"electrons_per_atom": 0.8, "centre_eV": null, "lower_mark_eV": null, "upper_mark_eV": -1.9}, "Ag 4d": {"electrons_per_atom": 9.9, "centre_eV": -2.86, "lower_mark_eV": -4.0, "upper_mark_eV": -1.3}, "Sb 5s": {"electrons_per_atom": 2.0, "centre_eV": -8.19, "lower_mark_eV": -11.7, "upper_mark_eV": -1.0}, "Sb 5p": {"electrons_per_atom": 2.1, "centre_eV": null, "lower_mark_eV": null, "upper_mark_eV": -2.2}, "Br 4p": {"electrons_per_atom": 5.4, "centre_eV": -2.64, "lower_mark_eV": -4.8, "upper_mark_eV": -1.2}}, "shares_within_0.3_eV_of_the_valence_band_top_percent": {"Br 4p": 64, "Ag 4d": 19, "Sb 5s": 13, "Tl 6s": 1, "Sb 5p": 1, "Tl 6p": 1, "the rest": 1}, "shares_within_0.3_eV_of_the_conduction_band_bottom_percent": {"Sb 5p": 47, "Br 4p": 18, "Tl 6p": 5, "the rest": 30}, "shares_of_the_highest_filled_state_percent": {"Br 4p": 64, "Ag 4d": 20, "Sb 5s": 14, "Tl 6s": 1, "Tl 6p": 1, "the rest": 1}, "shares_of_the_lowest_empty_state_percent": {"Sb 5p": 46, "Br 4p": 16, "Tl 6p": 4, "the rest": 33}}, "structure": {"cell": {"a": 7.23, "b": 7.977, "c": 12.93, "beta": 123.03}, "sites": [["Tl", "4e", 0.209, 0.0937, 0.7498], ["Ag", "2a", 0, 0, 0], ["Sb", "2d", 0.5, 0, 0.5], ["Br", "4e", 0.1329, 0.1866, 0.4552], ["Br", "4e", 0.28, 0.6917, 0.4576], ["Br", "4e", 0.3473, 0.0119, 0.2488]], "relaxed_in": "r²SCAN+rVV10", "starting_structure": "a calculated one from the Alexandria database"}, "ground_state": {"method": "r²SCAN+rVV10", "program": "our DFT code", "energy_above_hull_meV_per_atom": 4, "magnetic_order": "none"}, "notes_on_the_results": {"notes": ["Part of Tl 6p lies far down, among the s bands, which pull its lower mark down to −15.1 eV, and can pull its centre too, which comes out at −5.12 eV, so neither is given as a value.", "Part of Sb 5p lies far down, among the s bands, which pull its lower mark down to −12.9 eV, and can pull its centre too, which comes out at −5.00 eV, so neither is given as a value."]}, "run_times": {"this_property": ["Our DFT code, r²SCAN+rVV10 single point with density of states (20 atoms, 48 k-points, 280-point k-mesh for the density of states): 70 s on 16 vCPUs (Intel Xeon)."]}}